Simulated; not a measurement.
{"material": "Cu(001) on YF₃(111) (β-YF₃ structure)", "family": "metal films on oxides and halides", "design": {"metal": "Cu(001)", "substrate": "YF3(111)"}, "interface": "Cu(001) on YF₃(111) (β-YF₃ structure)", "metal_structure": "fcc", "model": "A clean film on a clean face, at 0 K. It is strained to a common cell with at least six of its atoms to a layer, and never to a smaller one or a multiple of that, even where the two lattices match, so it usually meets the face at many different sites. The work of adhesion is the work to part them, or twice the metal's surface energy if that is less. The contact angle follows from it by the Young–Dupré equation.", "method": "r²SCAN+rVV10 with PAW at 450 eV, in the DFT code. The learned potential PET-MAD searched for the face's reconstruction and the film's placing, and DFT relaxed the lowest that it found, with the ceramic's lower half held and the film's outer layers rigid. There is no dipole correction. Each material's crystal and surface energy, and an insulator's band edges, were calculated once beforehand, and aren't among this design's timed runs.", "check_against_measurements": {"summary": "The work of adhesion was compared with published wetting, mostly read at second hand (Harding 1970, Ogino 1973, Li 1992, Gladkikh 2015, and others). Nearly all is of liquid drops, whose works were divided by 0.78, the median ratio of the liquids' measured tensions to the calculated surface energies. On 46 pairs, changes were 0.73 J/m² off, against 0.84 for predicting none, but changes of substrate alone were no better than predicting none, and Fe, Co and Ni on silica came out about 1 J/m² too low. So the least change is supported only for a change of metal. A single contact angle, fitted to all pairs, does better, at 0.60. Pairs that reacted in the laboratory were left out, though some are allowed here, such as Ti on MgO. The angle was not scored, and the height and the barrier are unchecked. Three pairs that were found later, on Y₂O₃ and BaTiO₃, were missed by 0.4 to 0.6 J/m², and leave those figures nearly as they are. Only 16 of the listed crystals were compared, so the rest are unchecked, as are films of Sb, Bi and compounds.", "properties": {"work of adhesion": {"bar": "missed, with an error in a change of 0.73 J/m² where at most 0.45 was allowed, and 73% of signs right where 80% were needed", "least_change_taken_as_resolved": "0.8 J/m²"}}, "failed": {"a work of adhesion's change between two substrates": "an error in a change of 0.68 J/m², against a bar of 0.45 and 0.60 for predicting no change"}}, "work_of_adhesion_J_per_m2": 0.59, "work_to_part_J_per_m2": 0.59, "work_to_part_before_sides_relax_J_per_m2": 0.72, "work_to_part_by_PET_MAD_J_per_m2": 0.46, "given_back_as_sides_relax_J_per_m2": {"film": 0.02, "ceramic": 0.11}, "contact_angle_degrees": 135, "metal_surface_energy_J_per_m2": 2.02, "ceramic_surface_energy_mean_of_both_faces_J_per_m2": 0.97, "first_layer_above_highest_ceramic_atom_angstrom": 2.0, "first_layer_to_nearest_ceramic_atom": {"Cu–F": {"least_angstrom": 2.03, "mean_angstrom": 2.7, "film_atoms": 9, "film_atoms_near_the_least": 3, "near_means_within_angstrom": 0.35}, "Cu–Y": {"least_angstrom": 3.17, "mean_angstrom": 3.59, "film_atoms": 9, "film_atoms_near_the_least": 2, "near_means_within_angstrom": 0.35}}, "in_the_top_angstrom_of_a_cell_of_the_bare_face": "4 F", "area_angstrom2": 59.5, "film_principal_strains": [0.0292, 0.0136], "angle_as_laid_between_film_shortest_in_plane_bond_and_face_shortest_repeat_degrees": 0.0, "k_mesh": [4, 3, 1], "electron_barrier_with_HSE06_edges_eV": 3.95, "ceramic_HSE06_gap_on_its_mesh_eV": 10.32, "barrier_range_over_the_middle_atoms_eV": 0.89, "barrier_definition": "The bulk's HSE06 conduction edge, lined up on the electrostatic potential at the slab's middle atoms, less the slab's r²SCAN+rVV10 Fermi level. The range is the span of those atoms' line-ups. That span is between single sites of a thin, relaxed slab, and isn't the mean's error. In 173 test designs the innermost atoms alone moved the mean by at most about 0.25 eV.", "bulk_HSE06_and_r2SCAN_edges_seconds_on_16_CPUs": 31, "crystals": ["YF₃ is indexed in Pnma, with a = 6.364 Å, b = 6.838 Å, c = 4.347 Å, as DFT relaxed it. It started from the Crystallography Open Database's entry 4124705, which PET-MAD relaxed first."], "structure_relaxed_by_PET_MAD": {"cell_angstrom": [[7.707, 0.0, 0.0], [2.452, 7.723, 0.0], [0.0, 0.0, 27.463]], "elements": ["F", "F", "F", "F", "Y", "F", "F", "Y", "Y", "F", "F", "Y", "F", "F", "F", "F", "F", "F", "F", "F", "Y", "F", "F", "Y", "Y", "F", "F", "Y", "F", "F", "F", "F", "F", "F", "F", "F", "Y", "F", "F", "Y", "Y", "F", "F", "Y", "F", "F", "F", "F", "Cu", "Cu", "Cu", "Cu", "Cu", "Cu", "Cu", "Cu", "Cu", "Cu", "Cu", "Cu", "Cu", "Cu", "Cu", "Cu", "Cu", "Cu", "Cu", "Cu", "Cu", "Cu", "Cu", "Cu", "Cu", "Cu", "Cu", "Cu", "Cu", "Cu", "Cu", "Cu", "Cu", "Cu", "Cu", "Cu"], "positions_angstrom": [[6.72, 6.795, 5.5], [1.054, 1.328, 5.818], [6.737, 3.662, 6.091], [4.523, 5.338, 6.112], [4.762, 7.451, 6.529], [2.615, 3.462, 6.693], [4.141, 1.261, 6.56], [8.161, 7.324, 7.004], [4.776, 3.373, 7.166], [6.476, 1.601, 7.388], [2.681, 6.955, 7.369], [8.327, 2.959, 7.475], [8.568, 5.274, 7.773], [6.22, 6.739, 8.098], [2.011, 1.221, 8.188], [6.459, 3.982, 8.595], [4.11, 4.926, 8.676], [8.524, 7.484, 9.17], [4.42, 2.166, 9.217], [1.962, 3.548, 9.325], [2.243, 5.787, 9.659], [7.787, 1.859, 9.786], [4.093, 7.111, 9.885], [5.788, 5.578, 10.058], [2.265, 1.571, 10.376], [6.428, 7.758, 10.62], [7.997, 5.275, 10.721], [5.826, 1.397, 10.783], [6.101, 3.6, 11.164], [3.667, 4.965, 11.302], [9.664, 7.37, 11.338], [3.958, 2.238, 11.836], [1.627, 3.162, 11.951], [6.058, 5.895, 12.31], [1.844, 0.388, 12.34], [7.19, 1.897, 12.713], [7.475, 4.177, 12.939], [5.362, 0.197, 13.085], [9.349, 5.499, 13.134], [3.357, 3.842, 13.322], [9.998, 7.564, 13.506], [3.953, 6.006, 14.011], [5.496, 3.728, 13.84], [5.8, 7.484, 13.9], [3.632, 1.899, 14.443], [1.325, 3.497, 14.515], [7.053, 5.761, 14.623], [1.395, 0.72, 14.744], [11.5, 8.733, 16.728], [14.132, 8.762, 16.716], [14.082, 11.329, 16.78], [14.016, 13.844, 16.689], [16.645, 8.722, 16.723], [16.604, 11.28, 16.732], [16.6, 13.916, 16.677], [11.508, 11.366, 16.6], [19.204, 13.965, 16.706], [10.278, 7.461, 18.436], [12.844, 7.455, 18.389], [12.766, 10.035, 18.404], [12.736, 12.601, 18.407], [15.394, 7.447, 18.424], [15.371, 10.03, 18.448], [15.35, 12.63, 18.419], [17.954, 10.05, 18.392], [17.913, 12.596, 18.389], [11.533, 8.749, 20.182], [14.102, 8.749, 20.182], [14.062, 11.323, 20.182], [14.023, 13.898, 20.182], [16.671, 8.749, 20.182], [16.632, 11.323, 20.182], [16.592, 13.898, 20.182], [11.494, 11.323, 20.182], [19.162, 13.898, 20.182], [10.268, 7.462, 21.963], [12.837, 7.462, 21.963], [12.798, 10.036, 21.963], [12.758, 12.61, 21.963], [15.406, 7.462, 21.963], [15.367, 10.036, 21.963], [15.327, 12.61, 21.963], [17.936, 10.036, 21.963], [17.896, 12.61, 21.963]]}, "structure_relaxed_by_DFT": {"cell_angstrom": [[7.707, 0.0, 0.0], [2.452, 7.723, 0.0], [0.0, 0.0, 27.463]], "elements": ["F", "F", "F", "F", "Y", "F", "F", "Y", "Y", "F", "F", "Y", "F", "F", "F", "F", "F", "F", "F", "F", "Y", "F", "F", "Y", "Y", "F", "F", "Y", "F", "F", "F", "F", "F", "F", "F", "F", "Y", "F", "F", "Y", "Y", "F", "F", "Y", "F", "F", "F", "F", "Cu", "Cu", "Cu", "Cu", "Cu", "Cu", "Cu", "Cu", "Cu", "Cu", "Cu", "Cu", "Cu", "Cu", "Cu", "Cu", "Cu", "Cu", "Cu", "Cu", "Cu", "Cu", "Cu", "Cu", "Cu", "Cu", "Cu", "Cu", "Cu", "Cu", "Cu", "Cu", "Cu", "Cu", "Cu", "Cu"], "positions_angstrom": [[6.72, 6.795, 5.5], [1.054, 1.328, 5.818], [6.737, 3.662, 6.091], [4.523, 5.338, 6.112], [4.762, 7.451, 6.529], [2.615, 3.462, 6.693], [4.141, 1.261, 6.56], [8.161, 7.324, 7.004], [4.776, 3.373, 7.166], [6.476, 1.601, 7.388], [2.681, 6.955, 7.369], [8.327, 2.959, 7.475], [8.568, 5.274, 7.773], [6.22, 6.739, 8.098], [2.011, 1.221, 8.188], [6.459, 3.982, 8.595], [4.11, 4.926, 8.676], [8.524, 7.484, 9.17], [4.42, 2.166, 9.217], [1.962, 3.548, 9.325], [2.243, 5.787, 9.659], [7.787, 1.859, 9.786], [4.093, 7.111, 9.885], [5.788, 5.578, 10.058], [2.265, 1.57, 10.389], [6.423, 7.759, 10.586], [7.991, 5.288, 10.666], [5.822, 1.386, 10.811], [6.117, 3.595, 11.136], [3.661, 4.955, 11.262], [9.673, 7.371, 11.324], [3.952, 2.265, 11.782], [1.606, 3.169, 11.919], [6.054, 5.896, 12.267], [1.844, 0.41, 12.313], [7.179, 1.889, 12.702], [7.463, 4.177, 12.937], [5.343, 0.203, 13.011], [9.331, 5.506, 13.078], [3.328, 3.842, 13.311], [9.974, 7.561, 13.519], [3.937, 6.012, 13.929], [5.472, 3.731, 13.77], [5.784, 7.472, 13.884], [3.605, 1.883, 14.322], [1.311, 3.5, 14.467], [7.06, 5.769, 14.555], [1.385, 0.703, 14.719], [11.518, 8.716, 16.732], [14.138, 8.735, 16.746], [14.084, 11.31, 16.784], [14.025, 13.826, 16.733], [16.652, 8.709, 16.726], [16.604, 11.268, 16.744], [16.606, 13.897, 16.7], [11.514, 11.351, 16.616], [19.21, 13.946, 16.712], [10.284, 7.449, 18.434], [12.848, 7.442, 18.397], [12.779, 10.018, 18.404], [12.738, 12.584, 18.408], [15.41, 7.428, 18.429], [15.375, 10.012, 18.445], [15.358, 12.607, 18.423], [17.959, 10.034, 18.387], [17.917, 12.582, 18.386], [11.54, 8.732, 20.166], [14.109, 8.732, 20.166], [14.07, 11.306, 20.166], [14.031, 13.881, 20.166], [16.678, 8.732, 20.166], [16.639, 11.306, 20.166], [16.6, 13.881, 20.166], [11.501, 11.306, 20.166], [19.169, 13.881, 20.166], [10.275, 7.445, 21.947], [12.844, 7.445, 21.947], [12.805, 10.019, 21.947], [12.766, 12.594, 21.947], [15.413, 7.445, 21.947], [15.374, 10.019, 21.947], [15.335, 12.594, 21.947], [17.943, 10.019, 21.947], [17.904, 12.594, 21.947]]}, "run_times": ["search of a film's placings with PET-MAD (84 atoms): 107 s on 16 vCPUs (AMD EPYC).", "r²SCAN+rVV10 relaxation of a slab, 5 runs (36 to 84 atoms): 60 to 137 s each on 16 vCPUs (AMD EPYC, Intel Xeon).", "r²SCAN+rVV10 levels of a slab (84 atoms): 47 s on 16 vCPUs (AMD EPYC)."]}